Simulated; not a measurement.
{"formula": "La4Ir2Pt", "space_group": "I-42d", "property": "Bader charges", "method": {"name": "r²SCAN, with Bader's analysis of the density", "program": "our DFT code", "known_error": "In our tests on over 100 crystals, our DFT code's and VASP's mean charges of an element differed by 0.01 e in the median, and by about 0.3 e at most, in perchlorates, where our DFT code's match a calculation with all the electrons."}, "notes": ["A Bader charge is not an oxidation state: in a salt it's usually smaller, and in an alloy it also counts how the atoms share the space.", "Our own script averages the atoms' charges, and gives any maximum of the density on a bond between two like atoms of a non-metal or metalloid to those atoms.", "Electrons between the atoms, as in an electride, count as an atom's unless the density has a maximum there.", "The values leave out spin–orbit coupling."], "structure": {"cell": {"a": 9.099, "c": 8.951}, "sites": [["La", "16e", 0.0579, 0.1907, 0.3234], ["Ir", "8d", 0.3695, 0.25, 0.125], ["Pt", "4a", 0, 0, 0]], "relaxed_in": "r²SCAN", "starting_structure": "a calculated one from the Alexandria database"}, "values": {"mean_charges_e": {"La": 1.37, "Ir": -1.89, "Pt": -1.68}, "mean_basin_volumes_Å3": {"La": 22.5, "Ir": 31.8, "Pt": 31.6}}, "ground_state": {"method": "r²SCAN", "program": "our DFT code", "energy_above_hull_meV_per_atom": 0, "magnetic_order": "none"}, "notes_on_the_results": {"notes": ["The remaining notes are on the crystal's structure and ground state.", "Spin–orbit coupling takes the ground state's density of states at the Fermi level from 0.17 to 0.22 per eV per atom."]}, "run_times": {"this_property": ["Our DFT code, r²SCAN single point with Bader charges (14 atoms, 256 k-points): 66 s on 4 vCPUs (AMD EPYC)."]}}